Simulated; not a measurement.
{"formula": "Y7Sn3C2", "space_group": "I4/mmm", "property": "relaxed structure and formation energy", "method": {"name": "r²SCAN", "program": "dft", "known_error": "On alloys and other crystals with few anions or none in our tests, it missed measured formation enthalpies by 0.05 eV per atom and volumes by 1.5% on average. Its competing phases and elements may have used any of our builds. Put on one zero, their energies agreed within 0.13 meV per atom in nine of ten, but about one magnetic run in fifty ended in another state."}, "notes": ["A learned potential took the relaxation's first steps, and DFT finished it. No distortion of lower symmetry was looked for, except any that an order of spins or orbitals brings, so the crystal may be unstable against one.", "The values with spin–orbit coupling rest on a further run, with no atom moved. All the others leave it out.", "The hull is built from a list of measured and predicted phases of these elements, in the same method. Most of those were relaxed by a learned potential and then loosely by DFT, which in a few left the potential's cell as it was.", "In our tests the cohesive energies of 22 transition metals missed by 0.4 eV per atom on average, and a compound carries its elements' errors in proportion.", "The states at the Fermi level are averaged over about 0.1 eV.", "A label such as Y1 counts that element's sites, in the structure's order.", "Our list of phases has no other structure of this formula, so none was compared.", "r²SCAN puts grey tin, the reference for Sn, about 0.1 eV per atom too far below white tin, the metal (against the real difference in Mehl et al., arXiv:2010.07168). So a metal's formation energy can be about 0.1 eV too high for each Sn atom, as our fit to measured intermetallics also finds, with a wide scatter. That changes its energy above the hull only where elemental Sn is a competing phase."], "structure": {"cell": {"a": 4.845, "c": 25.549}, "sites": [["Y", "2a", 0, 0, 0], ["Y", "4e", 0, 0, 0.195], ["Y", "8g", 0, 0.5, 0.0958], ["Sn", "2b", 0, 0, 0.5], ["Sn", "4e", 0, 0, 0.3188], ["C", "4e", 0, 0, 0.097]], "relaxed_in": "r²SCAN", "before_relaxation": {"source": "a calculated one from the Alexandria database", "space_group": "I4/mmm", "cell": {"a": 4.858, "c": 25.6}, "sites": [["Y", "2a", 0, 0, 0], ["Y", "4e", 0, 0, 0.1947], ["Y", "8g", 0, 0.5, 0.0957], ["Sn", "2b", 0, 0, 0.5], ["Sn", "4e", 0, 0, 0.3189], ["C", "4e", 0, 0, 0.0973]]}}, "values": {"formation_energy_eV_per_atom": -0.815, "energy_above_hull_meV_per_atom": 0, "cohesive_energy_eV_per_atom": 5.3, "band_gap_eV": 0.0, "states_at_fermi_level_per_eV_per_atom": 0.37, "unenhanced_sommerfeld_coefficient_mJ_per_K2_per_mol_of_atoms": 0.87, "density_g_per_cm3": 5.55, "volume_Å3_per_atom": 24.98, "magnetic_order": "none", "formation_energy_with_spin_orbit_eV_per_atom": -0.816, "band_gap_with_spin_orbit_eV": 0.0, "states_at_fermi_level_with_spin_orbit_per_eV_per_atom": 0.37, "dimensions_of_bonding": 3, "is_polar": false, "nearest_neighbours_Å": {"Y–C": 2.42, "Y–Sn": 3.16}, "neighbours": {"Y1": "2 C at 2.48 Å (180° apart), 4 Sn at 3.43 Å and 8 Y at 3.44 Å", "Y2": "1 C at 2.50 Å, 5 Sn (1 at 3.16 and 4 at 3.44 Å) and 4 Y at 3.50 Å", "Y3": "2 C at 2.42 Å (179° apart), 4 Sn (2 at 3.26 and 2 at 3.44 Å) and 8 Y (4 at 3.43, 2 at 3.44 and 2 at 3.50 Å)", "Sn1": "12 Y (4 at 3.43 and 8 at 3.44 Å) [cuboctahedron]", "Sn2": "9 Y (1 at 3.16, 4 at 3.26 and 4 at 3.44 Å)", "C": "6 Y (4 at 2.42, 1 at 2.48 and 1 at 2.50 Å) [CY₆ octahedron]"}, "lowest_mixture_of_other_formulas": [{"formula": "Y10Sn4C3", "space_group": "I4/mmm", "share_of_atoms": 0.708, "formation_energy_eV_per_atom": -0.805, "structure_is_from": "Alexandria"}, {"formula": "Y4Sn2C", "space_group": "I4/mmm", "share_of_atoms": 0.292, "formation_energy_eV_per_atom": -0.835, "structure_is_from": "OQMD"}], "energy_above_that_mixture_meV_per_atom": -1}, "notes_on_the_results": {"notes": ["The formation energy is relative to hcp Y (ferromagnetic in r²SCAN, unlike the real metal; the moments lower that metal by about 40 meV per Y atom), grey Sn and graphite.", "The relaxed crystal is itself among the listed phases, one from Alexandria.", "No lower state came from starting with parallel spins."]}, "run_times": {"relaxation_and_ground_state": ["The learned potential PET-MAD, first guess at the structure, which DFT may not use (12 atoms): 14 s on 4 vCPUs (AMD EPYC).", "r²SCAN single point, 5 runs (12 atoms): from 8 s (100 k-points, light settings) to 21 s (100 k-points, spin-polarised, light settings) on 4 vCPUs (AMD EPYC), summing to 79 s.", "r²SCAN relaxation (12 atoms, 128 k-points, 6 steps): 10 s on 16 vCPUs (AMD EPYC).", "r²SCAN single point with band energies (12 atoms, 144 k-points, bands at 91 k-points): 9 s on 16 vCPUs (AMD EPYC).", "r²SCAN single point with density of states (12 atoms, 72 k-points, 576-point k-mesh for the density of states): 14 s on 16 vCPUs (AMD EPYC).", "r²SCAN+SOC single point with density of states (12 atoms, 72 k-points, 576-point k-mesh for the density of states): 22 s on 16 vCPUs (AMD EPYC).", "Together these used 21 vCPU-minutes."]}}